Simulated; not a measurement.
{"formula": "UVP", "space_group": "Pnma", "property": "electric field gradients and quadrupole couplings", "method": {"name": "r²SCAN", "program": "dft", "known_error": "In our tests on 74 crystals, none a known magnet or with a U, 83 quadrupole couplings lay typically 10% from the measured ones, but small ones can be far off, and in four salts with nearly degenerate d orbitals Fe's Mössbauer splittings were mostly 1.6 to 3 times too large."}, "notes": ["The gradients are for atoms at rest. Vzz is the tensor's principal value of largest size. A coupling is the size of eQVzz/h, for the isotope's tabulated quadrupole moment Q (Stone, IAEA, INDC(NDS)-0833, 2021).", "Spin–orbit coupling is left out, which can move the gradients at and beside U. In our tests it moved some heavy elements' by next to nothing, and Bi's in Bi₂Se₃ by over half.", "The gradients are those of the magnetic state, whose order, uneven filling of the orbitals or slight distortion can give a site a gradient or an asymmetry that the structure's symmetry forbids. Where it makes a site's atoms differ, the largest is given. An NQR line leaves out the hyperfine field of that order, which would split it.", "The remaining notes are on the crystal's structure and ground state.", "A partly filled 5f shell has several states in r²SCAN, and a calculation can end in one that is up to 0.1 eV per atom above the lowest, with another gap and another ranking of the magnetic orders. In our tests, r²SCAN's volumes for metals with moments on uranium ran from 4% too small to 7% too large.", "DFT can miss strong correlation in the 5f bands of uranium, so the real states at the Fermi level may be quite different.", "r²SCAN can give a metal moments that are too large, or that the real one lacks, and can choose the wrong order."], "caution": "Some of these results are doubtful; see the notes after them.", "values": {"sites": {"U": {"Vzz_1e21_V_per_m2": null}, "V": {"Vzz_1e21_V_per_m2": 2.31, "asymmetry": 0.68, "Vzz_axis": "along b", "isotope": "51V", "quadrupole_coupling_size_MHz": 2.91, "highest_NQR_line_MHz": 0.592}, "P": {"Vzz_1e21_V_per_m2": 0.91, "asymmetry": 0.38}}}, "structure": {"cell": {"a": 7.269, "b": 3.486, "c": 7.562}, "sites": [["U", "4c", 0.0168, 0.25, 0.1268], ["V", "4c", 0.1254, 0.25, 0.5676], ["P", "4c", 0.2985, 0.25, 0.8581]], "relaxed_in": "r²SCAN", "starting_structure": "a calculated one from the Alexandria database"}, "ground_state": {"method": "r²SCAN", "program": "dft", "energy_above_hull_meV_per_atom": 73, "magnetic_order": "ferromagnetic", "kind_of_order_is_decided_in_this_method": false}, "notes_on_the_results": {"notes": ["In 10²¹ V/m², Vzz comes out as −59.5 (asymmetry 0.23) at U. That isn't given as a value, since the f shell may be partly filled, and this calculation can't be relied on for which of its orbitals are filled.", "By Löwdin's projections, V's d orbitals hold 3.98 electrons, and dxy + dx²−y² − (dxz + dyz)/2 − dz² is +0.05, with z along the axis of Vzz. These counts move charge from anions to cations, so they compare only between sites with like neighbours, and to about 0.03 electron. A positive imbalance makes Vzz more positive, but uneven p orbitals, which aren't counted, often outweigh it.", "At P, a coarser mesh of k-points may change the gradient by up to a quarter, or by 0.04 × 10²¹ V/m² where it is small.", "The remaining notes are on the crystal's structure and ground state.", "The ground state's moments on uranium are the spins alone, without the orbital moments that spin–orbit coupling brings. The real moments on uranium, and their order, may be quite different, and in many such metals they vanish.", "The magnetic order is undecided, since the lowest states are too close to rank with confidence."]}, "run_times": {"this_property": ["r²SCAN single point with electric field gradients, 2 runs (12 atoms, spin-polarised): 37 s (450 k-points) and 67 s (936 k-points) on 16 vCPUs (AMD EPYC).", "r²SCAN single point (12 atoms, 500 k-points, spin-polarised): 42 s on 16 vCPUs (AMD EPYC).", "Together these used 39 vCPU-minutes."]}}